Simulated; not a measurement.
{"formula": "FeNi3Pt4", "space_group": "I4/mmm", "property": "magnetic moments under pressure", "method": {"name": "r²SCAN, from cells of slightly less and more volume with the shape and atoms relaxed, at 0 K", "program": "dft", "known_error": "In our tests of r²SCAN on three strongly magnetic metals, the net moment's fall with pressure was within 12% of the measured one in two of them, but three times too small in YFe₂, and in 29 crystals whose d ln m/d ln V was 1 or more, another meta-GGA found no magnetic order in half, and typically differed by a factor of two in the rest."}, "notes": ["The values leave out spin–orbit coupling.", "The remaining notes are on the crystal's structure and ground state.", "r²SCAN can give a metal moments that are too large, or that the real one lacks, and can choose the wrong order."], "caution": "Some of these results are doubtful; see the notes after them.", "structure": {"cell": {"a": 3.839, "c": 14.447}, "sites": [["Fe", "2a", 0, 0, 0], ["Ni", "2b", 0, 0, 0.5], ["Ni", "4e", 0, 0, 0.2515], ["Pt", "8g", 0, 0.5, 0.1248]], "relaxed_in": "r²SCAN", "starting_structure": "a calculated one from the Alexandria database"}, "values": {"log_moment_slope_with_log_volume": 0.39, "hydrostatic_bulk_modulus_GPa": 234}, "ground_state": {"method": "r²SCAN", "program": "dft", "energy_above_hull_meV_per_atom": 0, "magnetic_order": "ferromagnetic"}, "notes_on_the_results": {"notes": ["With 2% less and more volume (steps of 0.02 in ln V), and the shape and atoms relaxed, in the same magnetic order, the pressure changes by +4.92 and −4.45 GPa, which is a bulk modulus of 234 GPa. Each 1% of volume changes a by 0.31% and c by 0.37%.", "The integral of the spin density's size, which is 1.08 μB per atom, changes by −0.84% when squeezed and by +0.73% when stretched, so d ln m/d ln V is 0.39. The net moment changes by −0.047 and +0.038 μB per formula unit.", "Its elastic constants didn't settle whether the structure is mechanically stable, and these results are for it with its symmetry kept."]}, "run_times": {"this_property": ["r²SCAN relaxation in a fixed cell, 7 runs (8 atoms, 800 k-points, spin-polarised): from 10 s (2 steps) to 19 s (3 steps) on 16 vCPUs (AMD EPYC), summing to 1.8 min."]}}